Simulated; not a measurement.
{"material": "amorphous Mg₀.₇Ga₀.₃O₁.₁₅ on 4H-SiC", "family": "amorphous insulators on GaN and silicon carbide", "design": {"channel": "4H-SiC", "host": "Mg", "guest": "Ga", "share": 0.3, "nitrogen": 0}, "what": "one cell of amorphous Mg₀.₇Ga₀.₃O₁.₁₅", "formula": "Ga18Mg42O69", "method": "Quenched from the melt with the learned potential PET-MAD, which also gave the vibrations, and relaxed with its cell in r²SCAN (our DFT code). The gap with vibrations is from one snapshot, so its difference from the gap at rest is noisy. A gap is at Γ. It passes over one filled level for every 20 anions, and up to as many empty ones that are spread over fewer than ten atoms. The optical permittivity is from r²SCAN in VASP.", "check_against_measurements": {"summary": "Barriers for holes were compared with 18 photoemission values from three groups, mostly of simple oxides on GaN. A change of insulator within one group's values was 0.63 eV off, against 1.03 eV for predicting no change, but among the metal oxides alone it was hardly better than predicting no change. Barriers for electrons failed the same check (1.6 eV off, no better than no change), and oxynitrides, the interface's own dipole and the other properties are unchecked.", "properties": {"barrier for holes": {"bar": "missed, with an error in a change of 0.63 eV, where 0.5 was allowed and predicting no change gives 1.03", "least_change_taken_as_resolved": "0.65 eV"}}, "failed": {"barrier for electrons": "an error in a change of 1.63 eV, against a bar of 0.50 and 1.60 for predicting no change"}}, "known_limit": "Against 12 measured cases on GaN and SiC, ten of this method's conduction edges were within about 0.8 eV, as often high as low. MgO's was about 3 eV too low, and that of an oxide of Al and Ti 1.5 eV too high. So a change in the barrier for electrons between insulators was no better than predicting none.", "caveats": ["By our own rule, a cell is partly crystallised if its cations' strongest Bragg peak is over half a perfect crystal's. Glassy ones have 0.15 to 0.4 of it, and some lie between.", "The hybrid's gaps of these glasses can miss those of real films by about 2 eV either way. Silica's is 9.9 eV against a measured 8.9 (Afanas'ev and Stesmans, 2000), and MgO's barriers on GaN are 2.3 eV for holes and 0.1 for electrons, against a measured 1.2 and 2.8 (Supardan and colleagues, 2019)."], "quench_ps": 13.8, "partly_crystallised": false, "density_g_cm3": 3.697, "optical_permittivity_zz": 3.047, "gap_ev": {"r2scan": 3.107, "hse06": 4.143, "dielectric_dependent_pbe0": 5.632, "dielectric_dependent_pbe0_with_vibrations": 5.338}, "cations": {"Ga": {"anions_around": 4.111, "median_bond_angstrom": 1.865}, "Mg": {"anions_around": 4.738, "median_bond_angstrom": 2.036}}, "largest_force_left_ev_angstrom": 0.032, "structure_from_learned_potential": {"lattice_angstrom": [[11.561, 0.0, 0.0], [0.0, 11.561, 0.0], [0.0, 0.0, 11.561]], "sites_fractional": [["O", 0.4041, 0.6127, 0.6338], ["O", 0.599, 0.4416, 0.7782], ["Ga", 0.2924, 0.7246, 0.6595], ["O", 0.5503, 0.7797, 0.4739], ["O", 0.8812, 0.2248, 0.8411], ["Mg", 0.613, 0.4599, 0.161], ["O", 0.3557, 0.4644, 0.8741], ["Mg", 0.3662, 0.1562, 0.2225], ["O", 0.7563, 0.9353, 0.4102], ["Ga", 0.5727, 0.1303, 0.631], ["O", 0.5957, 0.9865, 0.5725], ["Mg", 0.8644, 0.518, 0.3202], ["O", 0.4206, 0.2098, 0.8873], ["Ga", 0.478, 0.1216, 0.0163], ["O", 0.8749, 0.91, 0.1973], ["Ga", 0.3796, 0.0848, 0.7858], ["O", 0.4914, 0.4522, 0.4978], ["Mg", 0.5981, 0.3056, 0.8787], ["Mg", 0.9568, 0.5487, 0.8776], ["O", 0.2274, 0.5802, 0.1591], ["Ga", 0.637, 0.2114, 0.1669], ["Ga", 0.4902, 0.3869, 0.3489], ["Ga", 0.0415, 0.6329, 0.1092], ["Ga", 0.2949, 0.324, 0.9065], ["O", 0.0011, 0.6024, 0.2579], ["O", 0.0535, 0.7894, 0.3792], ["Mg", 0.3993, 0.1585, 0.4591], ["O", 0.2371, 0.311, 0.0535], ["O", 0.4837, 0.2369, 0.1287], ["Mg", 0.8248, 0.6543, 0.5246], ["Ga", 0.6829, 0.7611, 0.8404], ["O", 0.6763, 0.3152, 0.041], ["O", 0.3731, 0.2813, 0.343], ["O", 0.8319, 0.9863, 0.9734], ["O", 0.8206, 0.4737, 0.9394], ["O", 0.6474, 0.1678, 0.7712], ["Mg", 0.0041, 0.3187, 0.7776], ["O", 0.6298, 0.0785, 0.0389], ["Mg", 0.9495, 0.871, 0.0234], ["Ga", 0.7854, 0.5913, 0.049], ["Mg", 0.4707, 0.5658, 0.7971], ["Mg", 0.219, 0.5343, 0.8059], ["O", 0.3664, 0.865, 0.6296], ["Mg", 0.5444, 0.6213, 0.5338], ["Mg", 0.2131, 0.826, 0.3431], ["Mg", 0.3227, 0.4998, 0.541], ["Mg", 0.1502, 0.0683, 0.3821], ["O", 0.5817, 0.2051, 0.4894], ["O", 0.223, 0.065, 0.7551], ["O", 0.9284, 0.2435, 0.1008], ["O", 0.2491, 0.9022, 0.9352], ["O", 0.0628, 0.6462, 0.7999], ["O", 0.4836, 0.9742, 0.8308], ["Mg", 0.2701, 0.7332, 0.0931], ["Ga", 0.0414, 0.8328, 0.5327], ["Mg", 0.2128, 0.3269, 0.3675], ["O", 0.6306, 0.3362, 0.2861], ["O", 0.2153, 0.194, 0.4899], ["O", 0.6294, 0.6001, 0.0607], ["O", 0.5348, 0.7287, 0.7943], ["Mg", 0.146, 0.7677, 0.8829], ["O", 0.3271, 0.7154, 0.4008], ["Mg", 0.9803, 0.122, 0.5419], ["O", 0.147, 0.7191, 0.5876], ["Mg", 0.6817, 0.0038, 0.8808], ["Mg", 0.6154, 0.4108, 0.6093], ["Mg", 0.6688, 0.7949, 0.3521], ["O", 0.4663, 0.0467, 0.3299], ["Mg", 0.2455, 0.0073, 0.5951], ["Mg", 0.6168, 0.0459, 0.4052], ["O", 0.897, 0.7986, 0.5964], ["Ga", 0.4027, 0.8418, 0.4672], ["O", 0.9306, 0.466, 0.7276], ["O", 0.8102, 0.6685, 0.826], ["O", 0.1982, 0.1045, 0.225], ["O", 0.2803, 0.857, 0.201], ["O", 0.3811, 0.0319, 0.0926], ["O", 0.2824, 0.9519, 0.4369], ["O", 0.4225, 0.7494, 0.0357], ["Mg", 0.9103, 0.3945, 0.5543], ["O", 0.0847, 0.0708, 0.0034], ["Mg", 0.9192, 0.1248, 0.972], ["Mg", 0.0954, 0.6021, 0.4011], ["Mg", 0.0541, 0.5692, 0.645], ["Mg", 0.7603, 0.5131, 0.7576], ["O", 0.4799, 0.5139, 0.2541], ["O", 0.8679, 0.3593, 0.387], ["O", 0.1949, 0.4686, 0.6467], ["O", 0.8913, 0.7041, 0.0713], ["Ga", 0.7989, 0.2035, 0.7062], ["Mg", 0.9161, 0.7581, 0.2757], ["O", 0.7886, 0.6764, 0.3585], ["Ga", 0.1667, 0.437, 0.122], ["O", 0.0817, 0.9854, 0.5451], ["O", 0.7296, 0.1292, 0.2787], ["Ga", 0.5686, 0.7442, 0.0806], ["O", 0.231, 0.4926, 0.4], ["O", 0.012, 0.2687, 0.6149], ["O", 0.963, 0.5543, 0.5005], ["Ga", 0.1375, 0.9978, 0.8707], ["Mg", 0.1794, 0.2905, 0.6361], ["O", 0.7589, 0.3224, 0.6034], ["Ga", 0.831, 0.3595, 0.0518], ["O", 0.6964, 0.5697, 0.5971], ["O", 0.4088, 0.135, 0.636], ["Mg", 0.3341, 0.5816, 0.2944], ["O", 0.1694, 0.3057, 0.8114], ["Mg", 0.9251, 0.78, 0.7634], ["Mg", 0.7234, 0.941, 0.1018], ["Mg", 0.4003, 0.8247, 0.8878], ["Mg", 0.538, 0.8747, 0.687], ["Mg", 0.2218, 0.9787, 0.0985], ["Mg", 0.1173, 0.2037, 0.114], ["O", 0.1034, 0.3388, 0.2364], ["Mg", 0.9518, 0.2678, 0.2772], ["O", 0.972, 0.1132, 0.3625], ["O", 0.661, 0.8319, 0.9816], ["Mg", 0.7248, 0.274, 0.4172], ["Ga", 0.852, 0.0191, 0.3117], ["O", 0.5963, 0.8448, 0.2053], ["O", 0.8327, 0.086, 0.6082], ["O", 0.1041, 0.7665, 0.0514], ["Mg", 0.7672, 0.9336, 0.5891], ["O", 0.0243, 0.8857, 0.8478], ["O", 0.0572, 0.501, 0.0162], ["O", 0.7995, 0.4754, 0.1661], ["O", 0.7126, 0.8889, 0.749], ["O", 0.2887, 0.6982, 0.8176], ["Mg", 0.4384, 0.9238, 0.2102]]}, "structure_after_r2scan": {"lattice_angstrom": [[11.399, 0.201, -0.354], [0.201, 11.415, 0.154], [-0.354, 0.154, 11.685]], "sites_fractional": [["O", 0.4033, 0.611, 0.6179], ["O", 0.6041, 0.4661, 0.7956], ["Ga", 0.2874, 0.7195, 0.6504], ["O", 0.5313, 0.7781, 0.4521], ["O", 0.8771, 0.2128, 0.8345], ["Mg", 0.6474, 0.5327, 0.2838], ["O", 0.3828, 0.445, 0.8941], ["Mg", 0.3562, 0.1721, 0.199], ["O", 0.7493, 0.9359, 0.3889], ["Ga", 0.5643, 0.1332, 0.6041], ["O", 0.5856, 0.985, 0.5487], ["Mg", 0.9127, 0.5061, 0.3427], ["O", 0.4254, 0.2067, 0.8865], ["Ga", 0.4971, 0.1198, 0.0181], ["O", 0.8688, 0.9148, 0.1838], ["Ga", 0.3885, 0.0943, 0.7755], ["O", 0.4776, 0.4021, 0.5429], ["Mg", 0.5521, 0.3699, 0.9217], ["Mg", 0.961, 0.5583, 0.8887], ["O", 0.2422, 0.566, 0.1655], ["Ga", 0.6384, 0.2622, 0.183], ["Ga", 0.4941, 0.3631, 0.3922], ["Ga", 0.0547, 0.6269, 0.1268], ["Ga", 0.302, 0.3098, 0.9301], ["O", 0.0255, 0.6144, 0.2793], ["O", 0.038, 0.8213, 0.3766], ["Mg", 0.3763, 0.1333, 0.4337], ["O", 0.248, 0.2912, 0.0749], ["O", 0.4907, 0.242, 0.1205], ["Mg", 0.8177, 0.6542, 0.5255], ["Ga", 0.6891, 0.7628, 0.8371], ["O", 0.6807, 0.3182, 0.0414], ["O", 0.3643, 0.2843, 0.3352], ["O", 0.842, 0.954, 0.9398], ["O", 0.8201, 0.4896, 0.9535], ["O", 0.6467, 0.1586, 0.7393], ["Mg", 0.0004, 0.316, 0.7923], ["O", 0.6408, 0.0614, 0.0047], ["Mg", 0.9464, 0.8484, 0.0354], ["Ga", 0.7923, 0.5759, 0.0851], ["Mg", 0.4654, 0.5838, 0.7898], ["Mg", 0.2284, 0.506, 0.8149], ["O", 0.3555, 0.8629, 0.6194], ["Mg", 0.5325, 0.613, 0.5111], ["Mg", 0.1944, 0.8535, 0.3149], ["Mg", 0.3243, 0.476, 0.5597], ["Mg", 0.1364, 0.0774, 0.37], ["O", 0.5789, 0.2061, 0.4634], ["O", 0.2255, 0.0888, 0.7459], ["O", 0.93, 0.2255, 0.0895], ["O", 0.2538, 0.8947, 0.9199], ["O", 0.0926, 0.6129, 0.818], ["O", 0.4875, 0.9699, 0.8125], ["Mg", 0.2799, 0.718, 0.0853], ["Ga", 0.0298, 0.8441, 0.534], ["Mg", 0.2048, 0.3329, 0.3798], ["O", 0.6338, 0.3624, 0.308], ["O", 0.1977, 0.1939, 0.4859], ["O", 0.6409, 0.5898, 0.1264], ["O", 0.5404, 0.7363, 0.7829], ["Mg", 0.1513, 0.7595, 0.8657], ["O", 0.2825, 0.7257, 0.401], ["Mg", 0.9808, 0.136, 0.5294], ["O", 0.1333, 0.7144, 0.5886], ["Mg", 0.6731, 0.0183, 0.8485], ["Mg", 0.6169, 0.4158, 0.6381], ["Mg", 0.6552, 0.7991, 0.3445], ["O", 0.4593, 0.054, 0.308], ["Mg", 0.2434, 0.0177, 0.5881], ["Mg", 0.6121, 0.0564, 0.3815], ["O", 0.8834, 0.8085, 0.5863], ["Ga", 0.3822, 0.8394, 0.4601], ["O", 0.9257, 0.4681, 0.738], ["O", 0.8299, 0.6846, 0.819], ["O", 0.1901, 0.0801, 0.2139], ["O", 0.2902, 0.8462, 0.1868], ["O", 0.3807, 0.0414, 0.0761], ["O", 0.2808, 0.9709, 0.4249], ["O", 0.4266, 0.7236, 0.015], ["Mg", 0.9109, 0.3971, 0.5705], ["O", 0.0889, 0.0672, 0.9813], ["Mg", 0.9142, 0.1048, 0.9618], ["Mg", 0.1193, 0.6322, 0.4291], ["Mg", 0.0541, 0.5668, 0.6597], ["Mg", 0.763, 0.5305, 0.7662], ["O", 0.4942, 0.5396, 0.3555], ["O", 0.888, 0.3467, 0.4064], ["O", 0.1982, 0.4523, 0.6555], ["O", 0.893, 0.6954, 0.1016], ["Ga", 0.7981, 0.1992, 0.6946], ["Mg", 0.9074, 0.7563, 0.2761], ["O", 0.7705, 0.6582, 0.35], ["Ga", 0.1733, 0.4229, 0.1346], ["O", 0.079, 0.9918, 0.5472], ["O", 0.7296, 0.1501, 0.2756], ["Ga", 0.5691, 0.7307, 0.0818], ["O", 0.2308, 0.493, 0.4165], ["O", 0.0097, 0.261, 0.636], ["O", 0.9631, 0.5569, 0.5072], ["Ga", 0.1417, 0.9997, 0.8481], ["Mg", 0.179, 0.2739, 0.6545], ["O", 0.756, 0.3292, 0.601], ["Ga", 0.8356, 0.3539, 0.0459], ["O", 0.6888, 0.5735, 0.5952], ["O", 0.4016, 0.1328, 0.6195], ["Mg", 0.3287, 0.5831, 0.3183], ["O", 0.1687, 0.3226, 0.8374], ["Mg", 0.8883, 0.8401, 0.7606], ["Mg", 0.7216, 0.9267, 0.0775], ["Mg", 0.4062, 0.8222, 0.8743], ["Mg", 0.5336, 0.877, 0.6714], ["Mg", 0.2267, 0.9733, 0.076], ["Mg", 0.1058, 0.1915, 0.1087], ["O", 0.1009, 0.3284, 0.2401], ["Mg", 0.9381, 0.2743, 0.2665], ["O", 0.9656, 0.1139, 0.3501], ["O", 0.6758, 0.7918, 0.9872], ["Mg", 0.7405, 0.2679, 0.4352], ["Ga", 0.846, 0.0226, 0.2969], ["O", 0.5915, 0.8466, 0.1906], ["O", 0.823, 0.0991, 0.5745], ["O", 0.1038, 0.7556, 0.0405], ["Mg", 0.7585, 0.9422, 0.5648], ["O", 0.0457, 0.8867, 0.793], ["O", 0.0537, 0.4936, 0.038], ["O", 0.8433, 0.4462, 0.1857], ["O", 0.7148, 0.8928, 0.7365], ["O", 0.3057, 0.6863, 0.8058], ["Mg", 0.4369, 0.9305, 0.2009]]}, "run_times": ["r²SCAN and HSE06 on the channel's crystal in our DFT code (8 atoms): 8 s on 16 vCPUs (Intel Xeon).", "melt, quench and vibrations of the glass with PET-MAD, 6 runs (129 atoms): 2,548 to 2,621 s each on 4 vCPUs (AMD EPYC).", "r²SCAN relaxation of the glass in our DFT code, 6 runs (129 atoms): 105 to 604 s each on 16 vCPUs (AMD EPYC, Intel Xeon).", "levels of the glass in our DFT code, once with HSE06 and twice with dielectric-dependent PBE0, 6 runs (129 atoms): 422 to 652 s each on 16 vCPUs (AMD EPYC, Intel Xeon).", "melt and quench of the insulator on the channel with PET-MAD, 10 runs (296 atoms): 717 to 1,829 s each on 16 vCPUs (AMD EPYC, Intel Xeon).", "r²SCAN relaxation of the stack in our DFT code, 10 runs (392 atoms): 212 to 439 s each on 16 vCPUs (AMD EPYC, Intel Xeon)."]}